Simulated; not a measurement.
{"title": "On fluorinated wurtzite ZnO(10-10), with 11.9 F per nm², one Zn atom takes 2 SCH₃ in exchange for the surface's halide", "sort": "ligand exchange", "process": "A model of a step in thermal atomic layer etching. Materials and reagents are varied systematically, so this pair needn't be a known or workable etch.", "surface": "fluorinated wurtzite ZnO(10-10), with 11.9 F per nm². The reacting atom is one of the top Zn atoms, chosen for its bonds to F. It starts with 4 F and 1 O as neighbours, of which no F is terminal.", "notation": "Each energy is that of its equation's right side less the left, so it's negative where energy is released. What isn't in square brackets is a gas.", "series": [{"series": "On fluorides and fluorinated surfaces, a metal atom takes 2 SCH₃ in exchange for the surface's halide", "what_changes": "the surface", "here": "fluorinated wurtzite ZnO(10-10), with 11.9 F per nm²"}, {"series": "On fluorinated wurtzite ZnO(10-10), with 11.9 F per nm², one Zn atom takes 2 of an anionic ligand in exchange for the surface's halide", "what_changes": "the ligand", "here": "SCH₃"}, {"series": "On fluorinated wurtzite ZnO(10-10), with 11.9 F per nm², one Zn atom takes one SCH₃ after another", "what_changes": "their number", "here": 2}, {"series": "On fluorides and fluorinated surfaces, a metal atom takes as many SCH₃ as its valence", "what_changes": "the surface", "here": "fluorinated wurtzite ZnO(10-10), with 11.9 F per nm²"}], "method": {"slab": "The slab was cut from the bulk crystal, with 4 bilayers, of which the lowest 2 are held. Some of the top layer's O were each exchanged for two F, at places that were sought with the learned potential PET-MAD and ranked in r²SCAN+rVV10. That layer is an oxyfluoride, with about a quarter of the F below the surface. Its back has the same ending, which is held too. For this record DFT relaxed all but the 72 held atoms of the slab's 144 (Zn₆₄O₄₈F₃₂), in a periodic cell of 12.23 by 12.23 Å at 116° (1.34 nm²) that is 32.5 Å high.", "dft": "Plane-wave PAW DFT in our DFT code, with a cutoff of 570 eV (around which the plane waves fade out), the Γ point alone, Gaussian smearing of 0.02 eV and a dipole correction. Each gas is one molecule in a box, at the same cutoff. Structures were converged on r²SCAN+rVV10's own forces, to 0.03 eV/Å unless a doubt says otherwise, by our optimiser, in which a learned potential only chooses the next point. Each energy is then a single point with a search for lower electronic states, magnetic ones included. The values in HSE06-D3(BJ), rev-vdW-DF2, RPBE and ωB97M-V are such single points on r²SCAN+rVV10's structures, and not those methods' own minima or saddles. RPBE has no dispersion term, so can put a state that dispersion binds, as it does a large adsorbed molecule, far too high.", "search": "Each changed surface was searched with the potential PET-MAD-S 1.6, learned from r²SCAN without spin, with D3(BJ) added, in 144 to 624 relaxations from random starts, short hot dynamics, ligands placed anew and hops of anions. Only forms in which every ligand is whole and bonded to the reacting atom, and no other metal atom has moved by over 1.6 Å, were counted. Those counts include a deeper search, from new starts and with more moves of anions, for the surface with 2 SCH₃ on its Zn atom and 2 F fewer and the surface without its Zn atom and 2 F. The vacancy was also searched without the limit on moves, which gained 0.1 eV at most. More starts were then made from these states' forms and their relatives' (with other ligands, or more or fewer, on this slab or a like one), and most were first relaxed and ranked with a second learned potential. Such a start led DFT to the given form of [the surface with 2 SCH₃ on its Zn atom and 2 F fewer]. This record's counts and times leave out that ranking, and the starts that weren't kept. Molecules' shapes and spins were searched with the learned potential OrbMol-v2. DFT relaxed the lowest one or few of each, and its own lowest is given. A lower form may exist."}, "known_errors": ["This sort missed our check against the temperatures at which chlorosilanes and TiCl₄ begin to etch fluoride powders, which tests only an order. Over 17 cases, the energy of an atom's whole removal from one flat face in r²SCAN+rVV10 put 28 of 38 like pairs (74%) in the measured order, where the mark was 75% and chance gives 50%. Those cases rest on seven slabs, and no other ligand or sort of surface was tested.", "A search with twice the effort and another seed led DFT to a form of one of the changed surfaces over 0.1 eV lower in 11 of 46 repeated cases (by up to 1.33 eV). Those repeats were made without any deeper search. On halides, slabs with 1.5 to 2.1 times the atoms changed 12 cases' energies by 0.076 eV on average (2.1% of their mean size), and by at most 0.22. VASP, on the same structures and where it found the same total moments, changed 26 cases' energies by 0.035 eV on average (1.3% of their mean size), and by at most 0.18. A finer k-mesh changed 24 cases' energies by 0.007 eV on average (0.2% of their mean size), and by at most 0.08.", "With two or more ligands on the atom, one search alone can miss a far lower form. ", "Molecules and crystals passed our check of the changes between like cases, against measured or tabulated enthalpies, which include the vibrations that these energies lack. r²SCAN+rVV10's mean errors, with their shares of the enthalpies' mean size, were 0.17 eV (5%) for 19 sublimations of halides, 0.10 eV (9%) for 13 gaseous dimers and adducts, 0.31 eV (33%) for 9 gas reactions that each exchange two to four F for Cl (half of it from InF₃ alone) and 0.33 eV (35%) for 4 reactions that form gaseous acetylacetonates. In the first two groups its values mostly lie above the enthalpies. On r²SCAN+rVV10's structures the four shares were 4, 8, 50 and 52% in HSE06-D3(BJ); 11, 10, 39 and 46% in rev-vdW-DF2; 43, 42, 41 and 53% in RPBE; 4, 5, 35 and 24% in ωB97M-V.", "Energies are electronic ones, extrapolated to no smearing, with no zero-point, thermal or entropy terms and no spin–orbit coupling. They hold for this slab and coverage, and the slab's size wasn't varied for this case.", "These are differences between minima. No barrier was calculated, nor any decomposition of the ligands, and each gas is the one written molecule, though some would condense or form larger ones."], "values": [{"quantity": "energy to take up the last ligand from its acid", "definition": "[the surface with 1 SCH₃ on its Zn atom and 1 F fewer] + CH₃SH → [the surface with 2 SCH₃ on its Zn atom and 2 F fewer] + HF", "eV": {"r²SCAN+rVV10": -0.5, "HSE06-D3(BJ)": -0.74, "rev-vdW-DF2": -0.62, "RPBE": -0.48, "ωB97M-V": -0.53}, "agreement": "The 4 methods with dispersion agree on the sign, and span 0.24 eV, or 48% of r²SCAN+rVV10's value. RPBE, without dispersion, has the same sign as r²SCAN+rVV10."}, {"quantity": "energy for the atom to leave with its ligands", "definition": "[the surface with 2 SCH₃ on its Zn atom and 2 F fewer] → [the surface without its Zn atom and 2 F] + Zn(SCH₃)₂", "eV": {"r²SCAN+rVV10": 3.51, "HSE06-D3(BJ)": 3.59, "rev-vdW-DF2": 3.15, "RPBE": 1.89, "ωB97M-V": 3.44}, "agreement": "The 4 methods with dispersion agree on the sign, and span 0.44 eV, or 13% of r²SCAN+rVV10's value. RPBE, without dispersion, has the same sign as r²SCAN+rVV10."}, {"quantity": "energy for the atom to leave as its plain halide", "definition": "[the starting surface] → [the surface without its Zn atom and 2 F] + ZnF₂", "eV": {"r²SCAN+rVV10": 2.76, "HSE06-D3(BJ)": 2.6, "rev-vdW-DF2": 2.21, "RPBE": 1.41, "ωB97M-V": 2.68}, "agreement": "The 4 methods with dispersion agree on the sign, and span 0.55 eV, or 20% of r²SCAN+rVV10's value. RPBE, without dispersion, has the same sign as r²SCAN+rVV10."}, {"quantity": "energy of the whole removal from this site", "definition": "[the starting surface] + 2 CH₃SH → [the surface without its Zn atom and 2 F] + Zn(SCH₃)₂ + 2 HF", "eV": {"r²SCAN+rVV10": 2.35, "HSE06-D3(BJ)": 2.05, "rev-vdW-DF2": 1.83, "RPBE": 1.05, "ωB97M-V": 2.31}, "agreement": "The 4 methods with dispersion agree on the sign, and span 0.52 eV, or 22% of r²SCAN+rVV10's value. RPBE, without dispersion, has the same sign as r²SCAN+rVV10."}], "notes": ["With 2 SCH₃, 1 of the surface's own O has changed site. That state's energy includes this, on which the methods can differ much.", "Around the vacancy, 1 of the surface's own O has changed site. That state's energy includes this, on which the methods can differ much."], "states": {"about": "All of these are r²SCAN+rVV10's, unless a key names another method. An atom's number is its place in the cell, and a bonded neighbour is any atom within about 1.3 times the sum of the covalent radii. A slab's gap and edges are those of the whole thin slab at its k-points, surface states and underside included, so they aren't the material's own. Where a molecule has no bound empty level, its LUMO is a state of its box. The dipole is the whole cell's, and is positive where its positive end is on top. Numbers differ from state to state. Positions are those of the reacting atom, its ligands and their bonded neighbours, or of the atoms around a vacancy, with the vacuum along +z.", "each": [{"state": "the starting surface", "formula": "Zn₆₄O₄₈F₃₂", "bonded_neighbours_Å": {"Zn131": "F139 1.92, F144 1.94, F122 2.08, F107 2.23, O117 2.01"}, "bonds_that_tie_it_to_the_surface_Å": {"Zn131": [1.92, 1.94, 2.01, 2.08, 2.23]}, "bader_charges_e": {"Zn131": 1.46}, "gap_eV": {"r²SCAN+rVV10": 1.79, "HSE06-D3(BJ)": 3.08}, "band_edges_from_the_vacuum_eV": {"r²SCAN+rVV10": {"highest_filled": -7.93, "lowest_empty": -6.14}, "HSE06-D3(BJ)": {"highest_filled": -8.88, "lowest_empty": -5.8}}, "dipole_e_Å": -0.04, "positions_Å": "F107 -1.09 4.79 15.83; O117 0.61 7.13 16.27; F122 1.87 4.48 16.88; Zn131 0.19 5.58 17.47; F139 -0.90 4.21 18.26; F144 0.99 6.71 18.82"}, {"state": "the surface with 1 SCH₃ on its Zn atom and 1 F fewer", "formula": "Zn₆₄CH₃SO₄₈F₃₁", "other_starts_relaxed_by_dft_lie_higher_by_eV": [0.0, 0.11, 0.23], "bonded_neighbours_Å": {"Zn131": "F143 1.97, F122 2.12, O117 1.98, S144 2.26"}, "bonds_that_tie_it_to_the_surface_Å": {"Zn131": [1.97, 1.98, 2.12]}, "ligands'_bonds_to_metal_atoms_Å": ["SCH₃: S144–Zn131 2.26, S144–Zn136 2.29"], "rise_from_its_starting_place_Å": 0.08, "bader_charges_e": {"Zn131": 1.27, "S144": -0.44, "sum over the ligands": -0.32}, "gap_eV": {"r²SCAN+rVV10": 1.58, "HSE06-D3(BJ)": 2.55}, "dipole_e_Å": 0.28}, {"state": "the surface with 2 SCH₃ on its Zn atom and 2 F fewer", "formula": "Zn₆₄C₂H₆S₂O₄₈F₃₀", "other_starts_relaxed_by_dft_lie_higher_by_eV": [0.29, 0.31, 0.33, 0.34], "bonded_neighbours_Å": {"Zn130": "O117 1.93, S148 2.24, S143 2.29"}, "bonds_that_tie_it_to_the_surface_Å": {"Zn130": [1.93]}, "ligands'_bonds_to_metal_atoms_Å": ["SCH₃: S143–Zn130 2.29, S143–Zn132 2.26", "SCH₃: S148–Zn130 2.24, S148–Zn135 2.30"], "rise_from_its_starting_place_Å": 0.93, "bader_charges_e": {"Zn130": 1.05, "S143": -0.48, "S148": -0.43, "sum over the ligands": -0.67}, "gap_eV": {"r²SCAN+rVV10": 1.74, "HSE06-D3(BJ)": 2.74}, "band_edges_from_the_vacuum_eV": {"r²SCAN+rVV10": {"highest_filled": -6.9, "lowest_empty": -5.16}, "HSE06-D3(BJ)": {"highest_filled": -7.57, "lowest_empty": -4.83}}, "dipole_e_Å": 0.67, "positions_Å": "O117 -2.34 7.08 17.10; Zn130 -1.22 6.19 18.40; Zn132 2.03 7.95 17.82; Zn135 -1.52 2.45 17.59; S143 0.55 7.25 19.38; C144 -0.09 8.83 20.03; H145 -0.38 9.49 19.21; H146 -0.94 8.61 20.67; H147 0.71 9.28 20.61; S148 -1.69 4.13 19.15; C149 -0.17 3.70 20.08; H150 0.71 3.75 19.45; H151 -0.31 2.68 20.45; H152 -0.07 4.38 20.92"}, {"state": "CH₃SH", "formula": "CH₄S", "bonded_neighbours_Å": {"H1": "S2 1.34"}, "bader_charges_e": {"H1": -0.06, "S2": 0.02}}, {"state": "HF", "formula": "HF", "bonded_neighbours_Å": {"H1": "F2 0.92"}, "bader_charges_e": {"H1": 0.72, "F2": -0.72}}, {"state": "the surface without its Zn atom and 2 F", "formula": "Zn₆₃O₄₈F₃₀", "other_starts_relaxed_by_dft_lie_higher_by_eV": [0.12, 0.54, 0.57], "bonded_neighbours_Å": {"F141": "Zn113 2.04, Zn101 2.05, Zn132 2.16", "F122": "Zn110 1.92, Zn115 1.98", "Zn113": "O126 1.84, O97 1.94, F124 1.99, F141 2.04", "Zn112": "O127 1.84, O95 1.94, F124 1.99, F106 2.04", "Zn101": "O99 1.93, O79 1.94, O76 1.96, F141 2.05", "Zn135": "O128 1.86, O120 1.96, F139 1.93, F106 2.23", "Zn91": "O78 1.94, O96 1.94, O76 1.95, F106 2.04", "O117": "Zn90 1.93, Zn109 1.94, Zn132 1.97, Zn130 2.05"}, "gap_eV": {"r²SCAN+rVV10": 1.8, "HSE06-D3(BJ)": 3.09}, "dipole_e_Å": 0.03, "positions_Å": "Zn91 -0.54 4.08 14.19; Zn101 1.22 6.85 14.25; Zn112 -2.98 5.39 16.13; Zn113 -1.09 8.41 16.19; O117 2.30 10.07 16.04; F122 2.46 4.15 17.10; Zn135 -1.55 2.36 17.23; F141 0.70 7.43 16.14"}, {"state": "Zn(SCH₃)₂", "formula": "ZnC₂H₆S₂", "bonded_neighbours_Å": {"Zn1": "S2 2.13, S7 2.13"}, "bader_charges_e": {"Zn1": 0.81, "S2": -0.44, "S7": -0.44}, "homo_lumo_gap_eV": {"r²SCAN+rVV10": 4.57, "HSE06-D3(BJ)": 5.18}, "positions_Å": "Zn1 8.43 9.51 6.89; S2 6.74 10.80 6.94; C3 7.20 11.97 8.28; H4 6.42 12.72 8.30; H5 7.24 11.47 9.24; H6 8.15 12.46 8.07; S7 10.12 8.22 6.78; C8 9.74 6.97 8.06; H9 10.57 6.27 8.05; H10 9.68 7.42 9.05; H11 8.82 6.43 7.84"}, {"state": "ZnF₂", "formula": "ZnF₂", "bonded_neighbours_Å": {"Zn1": "F3 1.71, F2 1.71"}, "bader_charges_e": {"Zn1": 1.36, "F3": -0.68}}]}, "run_times": ["r²SCAN+rVV10 relaxation in our DFT code, with the learned potential PET-MAD choosing the steps, 17 runs (141 to 152 atoms): 41 to 1,036 s each on 16 vCPUs (AMD EPYC, AMD EPYC 9755, Intel Xeon, Intel Xeon 6975P-C).", "r²SCAN+rVV10 single point in our DFT code, with a search for lower electronic states, 17 runs (141 to 152 atoms): 67 to 256 s each on 16 vCPUs (AMD EPYC, AMD EPYC 9755, Intel Xeon, Intel Xeon 6975P-C).", "search for low forms with the learned potential PET-MAD and D3(BJ), 8 runs (141 to 152 atoms): 1,383 to 4,819 s each on 16 vCPUs (AMD EPYC, Intel Xeon).", "search for low forms with the learned potential PET-MAD and D3(BJ) (144 atoms): 1,918 s on 32 vCPUs (AMD EPYC).", "rev-vdW-DF2 single point in our DFT code, with a search for lower electronic states, 5 runs (141 to 152 atoms): 48 to 161 s each on 16 vCPUs (AMD EPYC, AMD EPYC 9755, Intel Xeon 6975P-C).", "RPBE single point in our DFT code, with a search for lower electronic states, 5 runs (141 to 152 atoms): 33 to 118 s each on 16 vCPUs (AMD EPYC, AMD EPYC 9755, AMD EPYC 9R45, Intel Xeon).", "HSE06-D3(BJ) single point in our DFT code, with a search for lower electronic states (144 atoms): 15 s on one H200.", "ωB97M-V single point in our DFT code, with a search for lower electronic states (144 atoms): 29 s on one H200.", "HSE06-D3(BJ) single point in our DFT code, with a search for lower electronic states, 3 runs (141 to 148 atoms): 345 to 547 s each on 16 vCPUs (AMD EPYC, Intel Xeon).", "ωB97M-V single point in our DFT code, with a search for lower electronic states, 3 runs (141 to 148 atoms): 937 to 1,202 s each on 16 vCPUs (AMD EPYC).", "HSE06-D3(BJ) single point in our DFT code, with a search for lower electronic states (152 atoms): 19 s on one H100.", "ωB97M-V single point in our DFT code, with a search for lower electronic states (152 atoms): 39 s on one H100.", "search for a molecule's low forms with the learned potential OrbMol-v2, 4 runs (2 to 11 atoms): 10 to 20 s each on 8 vCPUs (AMD EPYC, Intel Xeon).", "r²SCAN+rVV10 relaxation of a molecule in our DFT code, with the learned potential OrbMol-v2 choosing the steps, 4 runs (2 to 11 atoms): 12 to 35 s each on 16 vCPUs (AMD EPYC, Intel Xeon).", "r²SCAN+rVV10 single point of a molecule in our DFT code, with a search for lower electronic states, 4 runs (2 to 11 atoms): 30 to 182 s each on 8 vCPUs (AMD EPYC, Intel Xeon).", "rev-vdW-DF2 single point of a molecule in our DFT code, with a search for lower electronic states, 4 runs (2 to 11 atoms): 16 to 118 s each on 8 vCPUs (AMD EPYC, Intel Xeon).", "RPBE single point of a molecule in our DFT code, with a search for lower electronic states, 4 runs (2 to 11 atoms): 9 to 58 s each on 8 vCPUs (AMD EPYC, Intel Xeon).", "HSE06-D3(BJ) single point of a molecule in our DFT code, with a search for lower electronic states, 3 runs (2 to 6 atoms): 19 to 25 s each on 8 vCPUs (AMD EPYC).", "ωB97M-V single point of a molecule in our DFT code, with a search for lower electronic states, 3 runs (2 to 6 atoms): 60 to 85 s each on 8 vCPUs (AMD EPYC).", "HSE06-D3(BJ) single point of a molecule in our DFT code, with a search for lower electronic states (11 atoms): 12 s on one H100.", "ωB97M-V single point of a molecule in our DFT code, with a search for lower electronic states (11 atoms): 30 s on one H100."]}